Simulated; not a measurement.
{"formula": "Ti5Ga2As2", "space_group": "Cmce", "property": "relaxed structure and formation energy", "method": {"name": "r²SCAN", "program": "dft", "known_error": "On compounds other than oxides and halides in our tests, it missed measured formation enthalpies by 0.06 eV per atom and volumes by 1.6% on average. Its competing phases and elements may have used any of our builds. Put on one zero, their energies agreed within 0.13 meV per atom in nine of ten, but about one magnetic run in fifty ended in another state."}, "notes": ["The hull is built from a list of measured and predicted phases of these elements, in the same method. Most of those were relaxed by a learned potential and then loosely by DFT, which in a few left the potential's cell as it was.", "In our tests the cohesive energies of 22 transition metals missed by 0.4 eV per atom on average, and a compound carries its elements' errors in proportion.", "The states at the Fermi level are averaged over about 0.1 eV.", "A label such as Ti1 counts that element's sites, in the structure's order.", "Our list of phases has no other structure of this formula, so none was compared."], "caution": "Some of these results are doubtful; see the notes after them.", "values": {"formation_energy_eV_per_atom": -0.798, "energy_above_hull_meV_per_atom": 8, "cohesive_energy_eV_per_atom": 4.67, "band_gap_eV": 0.0, "states_at_fermi_level_per_eV_per_atom": 0.61, "unenhanced_sommerfeld_coefficient_mJ_per_K2_per_mol_of_atoms": 1.43, "density_g_per_cm3": 5.96, "volume_Å3_per_atom": 16.37, "magnetic_order": "antiferromagnetic", "kind_of_order_is_decided_in_this_method": false, "net_moment_μB_per_formula_unit": 0.0, "dimensions_of_bonding": 3, "is_polar": false, "nearest_neighbours_Å": {"Ga–Ga": 2.51, "Ti–As": 2.59}, "neighbours": {"Ti1": "2 As at 2.59 Å, 4 Ga at 2.66 Å and 8 Ti (4 at 3.08 and 4 at 3.09 Å)", "Ti2": "3 As (1 at 2.60, 1 at 2.65 and 1 at 2.66 Å), 3 Ga (1 at 2.62, 1 at 2.69 and 1 at 2.71 Å) and 4 Ti at 3.07 to 3.22 Å", "Ga": "1 Ga at 2.51 Å and 8 Ti at 2.62 to 2.71 Å", "As": "7 Ti at 2.59 to 2.66 Å"}, "lowest_mixture_of_other_formulas": [{"formula": "Ti12As7", "space_group": "P-6", "share_of_atoms": 0.603, "formation_energy_eV_per_atom": -0.997, "structure_is_from": "our own calculations"}, {"formula": "Ti2Ga3", "space_group": "P4/m", "share_of_atoms": 0.238, "formation_energy_eV_per_atom": -0.507, "structure_is_from": "the Materials Project"}, {"formula": "TiGa", "space_group": "P4/mmm", "share_of_atoms": 0.159, "formation_energy_eV_per_atom": -0.527, "structure_is_from": "the Materials Project"}], "energy_above_that_mixture_meV_per_atom": 8}, "structure": {"cell": {"a": 12.805, "b": 6.817, "c": 6.752}, "sites": [["Ti", "4a", 0, 0, 0], ["Ti", "16g", 0.1381, 0.1674, 0.3322], ["Ga", "8f", 0, 0.1319, 0.6298], ["As", "8d", 0.2022, 0, 0]], "relaxed_in": "r²SCAN", "before_relaxation": {"source": "a guess, made by putting other elements into a known structure and scaling its cell", "space_group": "Cmce", "cell": {"a": 13.108, "b": 6.799, "c": 6.758}, "sites": [["Ti", "4a", 0, 0, 0], ["Ti", "16g", 0.1264, 0.1668, 0.3297], ["Ga", "8f", 0, 0.1299, 0.6277], ["As", "8d", 0.2078, 0, 0]]}}, "notes_on_the_results": {"notes": ["DFT reaches this structure both by itself and after a learned potential has taken the relaxation's first steps. No distortion of lower symmetry was looked for, except any that an order of spins or orbitals brings, so the crystal may be unstable against one.", "Through its 2 As, Ti1 shares corners with 12 Ti (Ti–As–Ti 72 to 142°). Through its 3 As, Ti2 shares edges with 2 Ti, and corners with 14 Ti (Ti–As–Ti 72 to 144°). That count leaves out Ga.", "The formation energy is relative to ω-Ti (lower in r²SCAN than its usual form), α-Ga and black As (not its usual form).", "The magnetic order is undecided, since the lowest states are too close to rank with confidence. DFT often gives a metal weak moments that the real one lacks, so this one's may not be real."]}, "run_times": {"relaxation_and_ground_state": ["The learned potential PET-MAD, first guess at the structure, which DFT may not use (18 atoms): 11 s on 4 vCPUs (AMD EPYC).", "r²SCAN single point, 3 runs (18 atoms): from 26 s to 42 s (both of those: 36 k-points, spin-polarised) on 4 vCPUs (Intel Xeon), summing to 95 s.", "r²SCAN single point, 42 runs (spin-polarised): from 13 s to 5.0 min (both of those: 18 atoms, 120 k-points, light settings) on 16 vCPUs, summing to 48 min.", "r²SCAN relaxation, 4 runs (18 atoms, spin-polarised): from 15 s (48 k-points, 5 steps) to 3.8 min (336 k-points, 4 steps) on 16 vCPUs (Intel Xeon), summing to 6.6 min.", "r²SCAN single point with band energies (18 atoms, 336 k-points, bands at 205 k-points, spin-polarised): 2.0 min on 16 vCPUs (Intel Xeon).", "Together these used 15 vCPU-hours."]}}